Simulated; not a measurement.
{"formula": "LaSi", "space_group": "Pnma", "property": "a calculation that gave no result", "of": {"calculation": "magnetocrystalline anisotropy", "settings": {"functional": "r2SCAN", "self-consistent": false}}, "method": {"name": "magnetocrystalline anisotropy, for the crystal as relaxed in r²SCAN", "program": "dft"}, "notes": ["The remaining notes are on the crystal's structure and ground state.", "A real form can lie above another if it is made at high pressure or temperature. DFT can also misrank two forms, as r²SCAN puts rutile above anatase, and hcp Co above bcc."], "caution": "The crystal's structure or ground state is in some doubt; see the notes after the results.", "structure": {"cell": {"a": 8.463, "b": 4.026, "c": 6.082}, "sites": [["La", "4c", 0.18, 0.25, 0.1142], ["Si", "4c", 0.0316, 0.25, 0.6138]], "relaxed_in": "r²SCAN", "starting_structure": "a measured one from the Crystallography Open Database"}, "ground_state": {"method": "r²SCAN", "program": "dft", "energy_above_hull_meV_per_atom": 8, "magnetic_order": "ferromagnetic", "kind_of_order_is_decided_in_this_method": false}, "notes_on_the_results": {"notes": ["The anisotropy is not settled, since the spins' response to spin–orbit coupling could not be solved.", "The remaining notes are on the crystal's structure and ground state.", "The crystal lies 8 meV per atom above another structure of this formula, one from the Materials Project in space group Cmcm.", "The magnetic order is undecided, since a rougher run with opposed spins, which are slight within the atomic spheres, ended near or below parallel spins and wasn't followed up. DFT often gives a metal weak moments that the real one lacks, so this one's may not be real."]}, "run_times": {"this_calculation": ["r²SCAN single point with force-theorem magnetic anisotropy, stopped by an error (8 atoms, 250 k-points, spin-polarised): 29 s on 16 vCPUs (AMD EPYC)."]}}